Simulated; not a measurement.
{"series": "On MgCl₂(10-14), one Mg atom takes one I after another", "what_changes": "their number", "about": "These values are gathered from the members' own records, and the series may have further members that aren't given here. A pair of members is compared in the methods that have both. The methods disagree on it if two put it in opposite orders, each by more than any stated margin, and it's otherwise too close to tell if one is within that margin. Signs are counted likewise. A percentage is null where the mean size is within the margin. Agreement between methods doesn't show that they're right.", "quantities": [{"quantity": "the energy to take up the last ligand from its acid, in eV", "methods_and_checks": ["A model of a step in thermal atomic layer etching. Materials and reagents are varied systematically, so this pair needn't be a known or workable etch. Each value is the energy of its equation's right side less the left, so a large positive one is a very unfavourable step. What isn't in square brackets is a gas. Each gas is the one written molecule, though some would condense or form dimers, as those of Al and Ga do strongly. Plane-wave PAW DFT, with no zero-point terms. Learned potentials proposed the structures, r²SCAN+rVV10 converged them, and any other method is a single point on those. RPBE has no dispersion term, so can put a state that dispersion binds, as it does a large adsorbed molecule, far too high. This sort missed our check against the temperatures at which chlorosilanes and TiCl₄ begin to etch fluoride powders, which tests only an order. Over 17 cases, the energy of an atom's whole removal from one flat face in r²SCAN+rVV10 put 28 of 38 like pairs (74%) in the measured order, where the mark was 75% and chance gives 50%. Those cases rest on seven slabs, and no other ligand or sort of surface was tested. With two or more ligands on the atom, one search alone can miss a far lower form. "], "members": [{"member": "1", "note": "[surface] + HI → [Mg with 1 I] + HCl.", "r²SCAN+rVV10": 0.13, "HSE06-D3(BJ)": -0.03, "rev-vdW-DF2": 0.16, "RPBE": 0.24, "ωB97M-V": 0.09}, {"member": "2", "note": "[Mg with 1 I] + HI → [Mg with 2 I] + HCl.", "r²SCAN+rVV10": 0.17, "HSE06-D3(BJ)": -0.02, "rev-vdW-DF2": 0.19, "RPBE": 0.3, "ωB97M-V": 0.11}], "agreement": {"margin": 0.03, "all methods but RPBE": {"on_each_member's_sign": {"agree": 0, "disagree": 0, "too_close_to_tell": 2}, "on_each_pair's_order": {"agree": 0, "disagree": 0, "too_close_to_tell": 1}}, "all methods": {"on_each_member's_sign": {"agree": 0, "disagree": 0, "too_close_to_tell": 2}, "on_each_pair's_order": {"agree": 0, "disagree": 0, "too_close_to_tell": 1}}, "HSE06-D3(BJ) against r²SCAN+rVV10": {"on_each_member's_sign": {"agree": 0, "disagree": 0, "too_close_to_tell": 2}, "on_each_pair's_order": {"agree": 0, "disagree": 0, "too_close_to_tell": 1}, "mean_difference": -0.175, "mean_absolute_difference_as_percent_of_the_mean_size": 116.7, "mean_absolute_difference_in_changes_between_members_as_percent_of_their_mean_size": 75.0}, "rev-vdW-DF2 against r²SCAN+rVV10": {"on_each_member's_sign": {"agree": 2, "disagree": 0}, "on_each_pair's_order": {"agree": 0, "disagree": 0, "too_close_to_tell": 1}, "mean_difference": 0.025, "mean_absolute_difference_as_percent_of_the_mean_size": 16.7, "mean_absolute_difference_in_changes_between_members_as_percent_of_their_mean_size": 25.0}, "ωB97M-V against r²SCAN+rVV10": {"on_each_member's_sign": {"agree": 2, "disagree": 0}, "on_each_pair's_order": {"agree": 0, "disagree": 0, "too_close_to_tell": 1}, "mean_difference": -0.05, "mean_absolute_difference_as_percent_of_the_mean_size": 33.3, "mean_absolute_difference_in_changes_between_members_as_percent_of_their_mean_size": 50.0}, "RPBE against r²SCAN+rVV10": {"on_each_member's_sign": {"agree": 2, "disagree": 0}, "on_each_pair's_order": {"agree": 1, "disagree": 0}, "mean_difference": 0.12, "mean_absolute_difference_as_percent_of_the_mean_size": 80.0, "mean_absolute_difference_in_changes_between_members_as_percent_of_their_mean_size": 50.0}}}, {"quantity": "the energy for the atom to leave with its ligands, in eV", "methods_and_checks": ["A model of a step in thermal atomic layer etching. Materials and reagents are varied systematically, so this pair needn't be a known or workable etch. Each value is the energy of its equation's right side less the left, so a large positive one is a very unfavourable step. What isn't in square brackets is a gas. Each gas is the one written molecule, though some would condense or form dimers, as those of Al and Ga do strongly. Plane-wave PAW DFT, with no zero-point terms. Learned potentials proposed the structures, r²SCAN+rVV10 converged them, and any other method is a single point on those. RPBE has no dispersion term, so can put a state that dispersion binds, as it does a large adsorbed molecule, far too high. This sort missed our check against the temperatures at which chlorosilanes and TiCl₄ begin to etch fluoride powders, which tests only an order. Over 17 cases, the energy of an atom's whole removal from one flat face in r²SCAN+rVV10 put 28 of 38 like pairs (74%) in the measured order, where the mark was 75% and chance gives 50%. Those cases rest on seven slabs, and no other ligand or sort of surface was tested. With two or more ligands on the atom, one search alone can miss a far lower form. "], "members": [{"member": "1", "note": "[Mg with 1 I] → [vacancy] + MgClI.", "r²SCAN+rVV10": 3.19, "HSE06-D3(BJ)": 3.4, "rev-vdW-DF2": 2.87, "RPBE": 1.67, "ωB97M-V": 3.24}, {"member": "2", "note": "[Mg with 2 I] → [vacancy] + MgI₂.", "r²SCAN+rVV10": 2.94, "HSE06-D3(BJ)": 3.3, "rev-vdW-DF2": 2.63, "RPBE": 1.3, "ωB97M-V": 3.06}], "agreement": {"margin": 0.03, "all methods but RPBE": {"on_each_member's_sign": {"agree": 2, "disagree": 0}, "on_each_pair's_order": {"agree": 1, "disagree": 0}}, "all methods": {"on_each_member's_sign": {"agree": 2, "disagree": 0}, "on_each_pair's_order": {"agree": 1, "disagree": 0}}, "HSE06-D3(BJ) against r²SCAN+rVV10": {"on_each_member's_sign": {"agree": 2, "disagree": 0}, "on_each_pair's_order": {"agree": 1, "disagree": 0}, "mean_difference": 0.285, "mean_absolute_difference_as_percent_of_the_mean_size": 9.3, "mean_absolute_difference_in_changes_between_members_as_percent_of_their_mean_size": 60.0}, "rev-vdW-DF2 against r²SCAN+rVV10": {"on_each_member's_sign": {"agree": 2, "disagree": 0}, "on_each_pair's_order": {"agree": 1, "disagree": 0}, "mean_difference": -0.315, "mean_absolute_difference_as_percent_of_the_mean_size": 10.3, "mean_absolute_difference_in_changes_between_members_as_percent_of_their_mean_size": 4.0}, "ωB97M-V against r²SCAN+rVV10": {"on_each_member's_sign": {"agree": 2, "disagree": 0}, "on_each_pair's_order": {"agree": 1, "disagree": 0}, "mean_difference": 0.085, "mean_absolute_difference_as_percent_of_the_mean_size": 2.8, "mean_absolute_difference_in_changes_between_members_as_percent_of_their_mean_size": 28.0}, "RPBE against r²SCAN+rVV10": {"on_each_member's_sign": {"agree": 2, "disagree": 0}, "on_each_pair's_order": {"agree": 1, "disagree": 0}, "mean_difference": -1.58, "mean_absolute_difference_as_percent_of_the_mean_size": 51.5, "mean_absolute_difference_in_changes_between_members_as_percent_of_their_mean_size": 48.0}}}, {"quantity": "the energy of the whole removal from this site, in eV", "methods_and_checks": ["A model of a step in thermal atomic layer etching. Materials and reagents are varied systematically, so this pair needn't be a known or workable etch. Each value is the energy of its equation's right side less the left, so a large positive one is a very unfavourable step. What isn't in square brackets is a gas. Each gas is the one written molecule, though some would condense or form dimers, as those of Al and Ga do strongly. Plane-wave PAW DFT, with no zero-point terms. Learned potentials proposed the structures, r²SCAN+rVV10 converged them, and any other method is a single point on those. RPBE has no dispersion term, so can put a state that dispersion binds, as it does a large adsorbed molecule, far too high. This sort missed our check against the temperatures at which chlorosilanes and TiCl₄ begin to etch fluoride powders, which tests only an order. Over 17 cases, the energy of an atom's whole removal from one flat face in r²SCAN+rVV10 put 28 of 38 like pairs (74%) in the measured order, where the mark was 75% and chance gives 50%. Those cases rest on seven slabs, and no other ligand or sort of surface was tested. With two or more ligands on the atom, one search alone can miss a far lower form. "], "members": [{"member": "1", "note": "[surface] + HI → [vacancy] + MgClI + HCl.", "r²SCAN+rVV10": 3.31, "HSE06-D3(BJ)": 3.37, "rev-vdW-DF2": 3.02, "RPBE": 1.91, "ωB97M-V": 3.33}, {"member": "2", "note": "[surface] + 2 HI → [vacancy] + MgI₂ + 2 HCl.", "r²SCAN+rVV10": 3.24, "HSE06-D3(BJ)": 3.24, "rev-vdW-DF2": 2.98, "RPBE": 1.85, "ωB97M-V": 3.26}], "agreement": {"margin": 0.03, "all methods but RPBE": {"on_each_member's_sign": {"agree": 2, "disagree": 0}, "on_each_pair's_order": {"agree": 1, "disagree": 0}}, "all methods": {"on_each_member's_sign": {"agree": 2, "disagree": 0}, "on_each_pair's_order": {"agree": 1, "disagree": 0}}, "HSE06-D3(BJ) against r²SCAN+rVV10": {"on_each_member's_sign": {"agree": 2, "disagree": 0}, "on_each_pair's_order": {"agree": 1, "disagree": 0}, "mean_difference": 0.03, "mean_absolute_difference_as_percent_of_the_mean_size": 0.9, "mean_absolute_difference_in_changes_between_members_as_percent_of_their_mean_size": 85.7}, "rev-vdW-DF2 against r²SCAN+rVV10": {"on_each_member's_sign": {"agree": 2, "disagree": 0}, "on_each_pair's_order": {"agree": 1, "disagree": 0}, "mean_difference": -0.275, "mean_absolute_difference_as_percent_of_the_mean_size": 8.4, "mean_absolute_difference_in_changes_between_members_as_percent_of_their_mean_size": 42.9}, "ωB97M-V against r²SCAN+rVV10": {"on_each_member's_sign": {"agree": 2, "disagree": 0}, "on_each_pair's_order": {"agree": 1, "disagree": 0}, "mean_difference": 0.02, "mean_absolute_difference_as_percent_of_the_mean_size": 0.6, "mean_absolute_difference_in_changes_between_members_as_percent_of_their_mean_size": 0.0}, "RPBE against r²SCAN+rVV10": {"on_each_member's_sign": {"agree": 2, "disagree": 0}, "on_each_pair's_order": {"agree": 1, "disagree": 0}, "mean_difference": -1.4, "mean_absolute_difference_as_percent_of_the_mean_size": 42.6, "mean_absolute_difference_in_changes_between_members_as_percent_of_their_mean_size": 14.3}}}, {"quantity": "the energy of the whole removal from the bulk crystal, in eV", "methods_and_checks": ["A model of a step in thermal atomic layer etching. Materials and reagents are varied systematically, so this pair needn't be a known or workable etch. Each value is the energy of its equation's right side less the left, so a large positive one is a very unfavourable step. What isn't in square brackets is a gas. Each gas is the one written molecule, though some would condense or form dimers, as those of Al and Ga do strongly. Plane-wave PAW DFT, with no zero-point terms. Learned potentials proposed the structures, r²SCAN+rVV10 converged them, and any other method is a single point on those. RPBE has no dispersion term, so can put a state that dispersion binds, as it does a large adsorbed molecule, far too high. This sort missed our check against the temperatures at which chlorosilanes and TiCl₄ begin to etch fluoride powders, which tests only an order. Over 17 cases, the energy of an atom's whole removal from one flat face in r²SCAN+rVV10 put 28 of 38 like pairs (74%) in the measured order, where the mark was 75% and chance gives 50%. Those cases rest on seven slabs, and no other ligand or sort of surface was tested. With two or more ligands on the atom, one search alone can miss a far lower form. "], "members": [{"member": "1", "note": "[Mg's share of the crystal] + HI → MgClI + HCl.", "r²SCAN+rVV10": 2.64, "HSE06-D3(BJ)": 2.67, "rev-vdW-DF2": 2.37, "RPBE": 1.46, "ωB97M-V": 2.64}, {"member": "2", "note": "[Mg's share of the crystal] + 2 HI → MgI₂ + 2 HCl.", "r²SCAN+rVV10": 2.56, "HSE06-D3(BJ)": 2.55, "rev-vdW-DF2": 2.33, "RPBE": 1.39, "ωB97M-V": 2.57}], "agreement": {"margin": 0.03, "all methods but RPBE": {"on_each_member's_sign": {"agree": 2, "disagree": 0}, "on_each_pair's_order": {"agree": 1, "disagree": 0}}, "all methods": {"on_each_member's_sign": {"agree": 2, "disagree": 0}, "on_each_pair's_order": {"agree": 1, "disagree": 0}}, "HSE06-D3(BJ) against r²SCAN+rVV10": {"on_each_member's_sign": {"agree": 2, "disagree": 0}, "on_each_pair's_order": {"agree": 1, "disagree": 0}, "mean_difference": 0.01, "mean_absolute_difference_as_percent_of_the_mean_size": 0.8, "mean_absolute_difference_in_changes_between_members_as_percent_of_their_mean_size": 50.0}, "rev-vdW-DF2 against r²SCAN+rVV10": {"on_each_member's_sign": {"agree": 2, "disagree": 0}, "on_each_pair's_order": {"agree": 1, "disagree": 0}, "mean_difference": -0.25, "mean_absolute_difference_as_percent_of_the_mean_size": 9.6, "mean_absolute_difference_in_changes_between_members_as_percent_of_their_mean_size": 50.0}, "ωB97M-V against r²SCAN+rVV10": {"on_each_member's_sign": {"agree": 2, "disagree": 0}, "on_each_pair's_order": {"agree": 1, "disagree": 0}, "mean_difference": 0.005, "mean_absolute_difference_as_percent_of_the_mean_size": 0.2, "mean_absolute_difference_in_changes_between_members_as_percent_of_their_mean_size": 12.5}, "RPBE against r²SCAN+rVV10": {"on_each_member's_sign": {"agree": 2, "disagree": 0}, "on_each_pair's_order": {"agree": 1, "disagree": 0}, "mean_difference": -1.18, "mean_absolute_difference_as_percent_of_the_mean_size": 45.2, "mean_absolute_difference_in_changes_between_members_as_percent_of_their_mean_size": 12.5}}}]}